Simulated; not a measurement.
{"formula": "CsSnI3", "space_group": "Pnma", "property": "lattice thermal conductivity", "of": {"temperature_K": 600}, "method": {"name": "the phonons' Boltzmann equation with three-phonon, four-phonon and isotope scattering, and wave-like tunnelling between branches, on forces from r²SCAN+rVV10", "program": "The DFT code, phono3py 4.13 and FourPhonon 1.3, with our own scripts for the force constants", "known_error": "In our tests near 300 K, some in PBEsol, crystals that were too anharmonic for this method or had imaginary modes came out at 0.3 to 4 times the measured value."}, "notes": ["An element's sites are numbered in the order in which the structure lists them.", "Wavevectors q are in the reciprocal axes of the conventional cell.", "The values leave out spin–orbit coupling.", "The remaining notes are on the crystal's structure and ground state.", "The gap of a halide in r²SCAN+rVV10 is typically 25 to 35% too narrow, by our tests.", "With spin–orbit coupling a gap in r²SCAN+rVV10 is usually too narrow, so it needn't be nearer the real one than the gap without."], "caution": "Some of these results are doubtful; see the notes after them.", "values": {"conductivity_W_per_m_K": null}, "structure": {"cell": {"a": 10.393, "b": 4.711, "c": 17.707}, "sites": [["Cs", "4c", 0.0856, 0.25, 0.1694], ["Sn", "4c", 0.3442, 0.25, 0.9383], ["I", "4c", 0.204, 0.25, 0.791], ["I", "4c", 0.3349, 0.25, 0.4993], ["I", "4c", 0.4678, 0.25, 0.1183]], "relaxed_in": "r²SCAN+rVV10", "starting_structure": "a measured one from the Crystallography Open Database"}, "ground_state": {"method": "r²SCAN+rVV10", "program": "dft", "energy_above_hull_meV_per_atom": 0, "magnetic_order": "none"}, "notes_on_the_results": {"notes": ["The conductivity isn't settled, since in displacements as large as thermal motion's at 600 K the cubic forces are 43.7% of the harmonic ones, and we trust force constants of the lattice at rest only up to 30%. The fitted force constants give no imaginary phonon.", "Its phonons' widths are on average 20.8% of their frequencies, counting none as over 100%, where we trust this perturbation theory only up to 8%. Without four-phonon scattering, whose calculated rates are unsure once they are so high, the mean width would be 13.4%. The solution itself came to 0.27 W/(m K), as a mean over directions. That and the figures below may be far off, and count as no values. In our tests, crystals that were too anharmonic mostly came out at 0.4 to 0.9 times their measured conductivities, but CuI at 4 times. The force constants were fitted to the forces in 70 randomly displaced supercells, with Born charges found by perturbation theory with r²SCAN.", "By direction, the solution came to 0.23 W/(m K) along a, 0.35 along b and 0.23 along c.", "The heat capacity is 0.95 MJ/(m³ K). In displacements as large as classical thermal motion's, the cubic forces are 44% of the harmonic ones. The strongest bonds set that figure, which says little of a loosely held atom. Over all the modes, most of which carry little heat, the phonons' widths are on average 20.8% of their frequencies, and would be 13.4% without four-phonon scattering. Four-phonon collisions make 21% of the scattering of those that carry the heat.", "Half of the heat is carried by phonons below 21 cm⁻¹, and nine tenths below 70, in a spectrum that reaches 142. Half is carried by free paths of over 2.5 nm, in modes that hold 1.6% of the heat capacity. Half is carried by phonons that are faster than 1.1 km/s, and half by those that live longer than 2.2 ps. These medians follow whichever modes still carry the heat, so more scattering can raise them.", "By frequency, in steps of 10 cm⁻¹ from zero, the shares of the heat are 13, 34, 20, 10, 6, 4, 3, 2, 3 and 2%, with 4% above 100. By branch, counted from the lowest at each wavevector, the first 6 carry 19, 17, 13, 5, 8 and 3%, and the other 54 together 35%.", "These are the 8 modes with the largest shares of the heat on this mesh of 315 wavevectors, each with its number of equivalent wavevectors, its frequency, speed and lifetime, and their joint share: branch 3 at q = (0, 1/15, 0), ×2, 11 cm⁻¹, 2.3 km/s, 10.0 ps, 2.6%; branch 5 at q = (1/7, 1/15, 1/3), ×8, 21 cm⁻¹, 2.1 km/s, 2.6 ps, 2.2%; branch 3 at q = (1/7, 0, 0), ×2, 10 cm⁻¹, 2.0 km/s, 11 ps, 2.1%; branch 3 at q = (1/7, 1/15, 0), ×4, 16 cm⁻¹, 2.3 km/s, 4.0 ps, 1.9%; branch 1 at q = (0, 1/15, 1/3), ×4, 10 cm⁻¹, 1.3 km/s, 10 ps, 1.8%; branch 2 at q = (1/7, 1/15, 1/3), ×8, 12 cm⁻¹, 1.3 km/s, 5.9 ps, 1.8%; branch 1 at q = (1/7, 1/15, 1/3), ×8, 10 cm⁻¹, 1.2 km/s, 5.9 ps, 1.5%; branch 5 at q = (0, 1/15, 1/3), ×4, 19 cm⁻¹, 2.2 km/s, 2.8 ps, 1.5%. The modes nearest Γ also stand for the longer waves that the mesh misses, so their shares, and those of the lowest frequencies, depend on the mesh. The four-phonon rates are sampled at random, so the lifetime and share of a mode that is scattered mostly that way can be far off.", "It would be 12% higher without four-phonon scattering, the same with one isotope of each element, and the same by relaxation times, which treat every collision as resisting the flow. Tunnelling between modes gives 63% of it, or 0.17 W/(m K), which is left out of the shares of the heat above. Our own correction for the longest sound waves, which phono3py's mesh samples poorly, gives 4% of the conductivity. In grains of 100 nm, whose walls scatter every phonon, it is 0.26 W/(m K), or 96% as much. That includes 0.17 W/(m K) of tunnelling, which was calculated again with the walls' scattering added to the modes' widths. Of the heat in those grains, tunnelling aside, half is carried below 22 cm⁻¹ and nine tenths below 73, and the lowest three branches carry 47%. With tunnelling, the conductivity within such a grain is 0.22 W/(m K) along a, 0.34 along b and 0.22 along c. Tunnelling isn't calculated again for the mean values without four-phonon scattering and with one isotope of each element, but is held at 0.17 W/(m K).", "By the fitted force constants, the lowest optical mode at Γ is 21 cm⁻¹, moving the atoms mostly along a, with 66% of its kinetic energy on I (37% on I2 and 24% on I3) and 27% on Sn; and the lowest mode of the waves that double the cell, at q = (0, 0, 1/2), is 12 cm⁻¹, moving the atoms mostly along a, with 60% of its kinetic energy on I (21% on I2 and 20% on I1), 20% on Cs and 19% on Sn. Under 40 cm⁻¹ the fit can be off by tens of cm⁻¹, and can hide a weak instability. A mode can be low because its atoms are heavy, so these shares needn't show which atom is held most loosely.", "At 600 K its phonons are strongly damped. Heat then also shifts their frequencies, which is left out, and can change the value by a third or more.", "A separate calculation of its harmonic spectrum, by frozen waves, found no imaginary mode at its own wavevectors.", "The remaining notes are on the crystal's structure and ground state.", "The ground state's band edges weren't searched for again with spin–orbit coupling, so its gap with that may be too wide."]}, "run_times": {"this_property": ["Drawing of randomly displaced supercells: 2 s on 4 vCPUs (AMD EPYC).", "r²SCAN+rVV10 single point, 74 runs: from 10 s (80 atoms, 1 k-point) to 62 s (100 atoms, 3 k-points) on 16 vCPUs (AMD EPYC), summing to 29 min.", "r²SCAN DFPT permittivity and Born charges with their ground state (20 atoms, 20 k-points, further k-points of its own for the field's response): 2.2 min on 16 vCPUs (Intel Xeon).", "phono3py and FourPhonon, phonon Boltzmann transport with three-phonon scattering and randomly sampled four-phonon processes, after a fit of force constants to given forces (20 atoms, 315 three-phonon q-points): 3.2 min on 16 vCPUs (Intel Xeon).", "Together these used 9.3 vCPU-hours."]}}